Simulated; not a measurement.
{"formula": "CdSbS2Cl", "space_group": "Pnma", "property": "dielectric response", "method": {"name": "r²SCAN perturbation theory, at 0 K", "program": "dft", "known_error": "In our tests against measurements, in r²SCAN, electronic permittivities of main-group and closed-shell compounds were typically 4% too high (65 crystals), and static ones from 20 to 40 were 16% off (20, mostly measured at room temperature)."}, "notes": ["The indices and the reflectance, at normal incidence, hold well below the gap and above the vibrations, and the polarisability is by Clausius and Mossotti's relation. A single permittivity is a mean over directions, and the single index and the reflectance follow from the mean electronic permittivity. The principal indices are listed lowest first, and the birefringence is their spread.", "Tensors have x along a and y in the plane of a and b, and a Born tensor is that of the atom at its site's listed position, with a row for each direction of the field. An element's sites are numbered in the structure's order.", "The listed frequencies are harmonic, at Γ and transverse, with each degenerate set given once. Stability away from Γ wasn't calculated.", "The values leave out spin–orbit coupling.", "The remaining notes are on the crystal's structure and ground state.", "The gap in r²SCAN is typically 20 to 30% too narrow, by our tests."], "caution": "Some of these results are doubtful; see the notes after them.", "structure": {"cell": {"a": 9.689, "b": 3.923, "c": 12.589}, "sites": [["Cd", "4c", -0.0029, 0.25, 0.2321], ["Sb", "4c", 0.316, 0.25, 0.9654], ["S", "4c", 0.0516, 0.25, 0.6104], ["S", "4c", 0.2392, 0.25, 0.3324], ["Cl", "4c", 0.431, 0.25, 0.6084]], "relaxed_in": "r²SCAN", "starting_structure": "a measured one from the Crystallography Open Database"}, "values": {"static_permittivity": 31.6, "electronic_permittivity": 7.07, "ionic_permittivity": 24.5, "refractive_index": 2.66, "principal_refractive_indices": [2.455, 2.522, 2.97], "birefringence": 0.514, "reflectance_below_the_gap": 0.206, "electronic_polarisability_Å3_per_formula_unit": 19.1, "static_permittivity_tensor": [[13.8, 0, 0], [0, 63.1, 0], [0, 0, 17.9]], "electronic_permittivity_tensor": [[6.03, 0, 0], [0, 8.82, 0], [0, 0, 6.36]], "born_charges_e": [{"site": "Cd", "mean": 2.83, "tensor": [[2.56, 0, 0.33], [0, 2.76, 0], [0.91, 0, 3.16]]}, {"site": "Sb", "mean": 3.91, "tensor": [[2.8, 0, 0.36], [0, 6.16, 0], [0.49, 0, 2.76]]}, {"site": "S1", "mean": -2.53, "tensor": [[-1.99, 0, -0.09], [0, -3.26, 0], [0.38, 0, -2.35]]}, {"site": "S2", "mean": -2.56, "tensor": [[-1.75, 0, 0.8], [0, -3.96, 0], [0.82, 0, -1.97]]}, {"site": "Cl", "mean": -1.65, "tensor": [[-1.62, 0, -0.66], [0, -1.71, 0], [-0.21, 0, -1.61]]}], "infrared_active_frequencies_cm-1": [47, 51, 51, 74, 78, 83, 90, 100, 103, 124, 169, 177, 181, 183, 214, 222, 258, 274, 280, 288, 330, 334], "permittivity_that_each_adds": [0.0, 2.92, 0.07, 0.12, 1.23, 1.55, 0.02, 14.3, 0.01, 1.38, 0.7, 0.42, 0.74, 0.17, 0.05, 0.11, 0.19, 0.19, 0.22, 0.03, 0.02, 0.03], "other_optical_frequencies_cm-1": [26, 27, 32, 44, 48, 49, 49, 52, 61, 67, 85, 100, 100, 112, 113, 122, 148, 167, 170, 175, 177, 184, 193, 195, 206, 212, 213, 215, 218, 272, 272, 288, 301, 317, 319], "highest_polar_longitudinal_frequency_cm-1": 340}, "ground_state": {"method": "r²SCAN", "program": "dft", "energy_above_hull_meV_per_atom": 0, "magnetic_order": "none"}, "notes_on_the_results": {"notes": ["The k-mesh may be coarse for the vibrations. It wasn't refined further, since a small error in their forces would change the static permittivity by under 4%.", "Of the 24.5 that the ions add to the mean permittivity, 14.3 comes from the vibration at 100 cm⁻¹ (kinetic energy 80% S and 12% Sb) and 2.92 from that at 51 cm⁻¹ (50% Sb and 39% Cd). The polar vibrations' mean frequency, weighted by what each adds and taken over inverse squares, is 87 cm⁻¹.", "The lowest optical vibration's kinetic energy is 94% Sb, and the highest one's 83% S and 16% Sb.", "The structure's symmetry forbids piezoelectricity."]}, "run_times": {"this_property": ["r²SCAN DFPT Γ-point phonons, permittivity and Born charges with their ground state (20 atoms, 40 k-points, further k-points of its own for the field's response): 2.2 min on 16 vCPUs (AMD EPYC)."]}}